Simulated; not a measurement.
{"formula": "SrNi4O8", "space_group": "R-3m", "property": "a calculation that gave no result", "of": {"calculation": "a search for hops corrected in HSE06", "settings": {"ion": "O", "by": "vacancy", "directions": 1}}, "method": {"name": "a search for hops corrected in HSE06, for the crystal as relaxed in r²SCAN+U (U = 2.4 eV on Ni)", "program": "dft"}, "notes": ["The remaining notes are on the crystal's structure and ground state.", "In our tests on oxides of divalent Mn or Ni, the gap in r²SCAN with a U was mostly too narrow, by up to 1.8 eV.", "r²SCAN+U can choose the wrong magnetic order, or give one to a crystal that really has none."], "caution": "The crystal's structure or ground state is in some doubt; see the notes after the results.", "structure": {"cell": {"a": 5.667, "c": 17.92}, "sites": [["Sr", "3a", 0, 0, 0], ["Ni", "3b", 0, 0, 0.5], ["Ni", "9d", 0.5, 0, 0.5], ["O", "6c", 0, 0, 0.2198], ["O", "18h", 0.1562, 0.8438, 0.1114]], "relaxed_in": "r²SCAN+U (U = 2.4 eV on Ni)", "starting_structure": "a calculated one from the Materials Project"}, "ground_state": {"method": "r²SCAN+U", "program": "dft", "energy_above_hull_meV_per_atom": 38, "magnetic_order": "antiferromagnetic"}, "notes_on_the_results": {"notes": ["No barrier is given for O by vacancies, since two of the vacancy's supercells ended in different magnetic states, whose atoms' moments, taken in order of size, differ by up to 0.8 μB. The search ran in the learned potential PET-OMat, in a supercell of 104 atoms that repeats every 11.3 Å, with the crystal's lattice held. The vacancy is made by removing O²⁻, against a uniform background charge. The lattice is r²SCAN+U's, and HSE06's own could give another barrier. r²SCAN+U by the DFT code ran first, and put the saddle that seems to limit the path at 1.55 eV, with no correction for the cell's size. That isn't HSE06's value. In PET-OMat the perfect supercell is slightly unstable: relaxed from small random shifts, its atoms end up to 0.19 Å from their sites, and its energy falls by 0.5 meV per atom, or 0.05 eV in all. The hops are those of the distorted supercell, with one of each kind standing for the rest. As the potential relaxes it, without DFT, the vacancy is lowest at O1. It is 0.58 eV higher at O2. Energies are counted from the vacancy's lowest form, and the potential's values, with the same correction for the cell's size, are in brackets. Those values and all of the potential's other figures below come from structures that the potential relaxed and DFT didn't. The vacancy's hop calculated in HSE06 is one from O1 to O2, of 2.84 Å along a, with its saddle at 1.51 eV (1.36). The potential's own energies, on structures that it relaxed and DFT didn't, give 1.36 eV. Taken as they stand, DFT's give a path in the ab plane at 1.51 eV, which includes −0.06 eV for the cell's size, from structures that the potential relaxed and DFT didn't. That figure fails a check, so it may be far off, and doesn't count as a value. In the supercell the potential has 1.42 eV for the saddle that limits its own easiest path, and on the same structures, with no atom moved, a second potential, MACE-MPA-0, has 1.53 eV.", "The remaining notes are on the crystal's structure and ground state.", "Learned potentials relaxed some other structures of this formula and put them higher, and DFT didn't calculate them, so one may still be lower."]}, "run_times": {"this_calculation": ["PBEsol+U single point, 2 runs (26 atoms, 15 k-points, spin-polarised): 15 s each on 4 vCPUs (AMD EPYC).", "PBEsol+U search for the lowest filling of the orbitals (26 atoms, 15 k-points, spin-polarised, light settings): 3.3 min on 4 vCPUs (AMD EPYC).", "HSE06 single point, 2 runs (26 atoms, 9 k-points, spin-polarised): 2.2 to 2.7 min each on 16 vCPUs (AMD EPYC).", "HSE06 single point, 8 runs (103 atoms, 4 k-points, spin-polarised, charged cell): 79 min to 1.8 h each on 32 vCPUs (AMD EPYC), summing to 12 h.", "r²SCAN+U single point (26 atoms, 9 k-points, spin-polarised): 14 s on 4 vCPUs (AMD EPYC).", "r²SCAN+U single point, 15 runs (103 atoms, 4 k-points, spin-polarised, charged cell): 57 s to 2.0 min each on 16 vCPUs (AMD EPYC), summing to 21 min.", "The learned potential PET-OMat, relaxations and nudged elastic bands for a vacancy's hops, then single points of the smaller cell in MACE-MPA-0 (103 atoms, at least 9 paths, minima and saddles relaxed again with 311 atoms): 53 min on 16 vCPUs (AMD EPYC).", "The learned potential PET-OMat, finite-difference Hessian to precondition DFT's steps, 2 runs (103 atoms): 1.9 to 2.0 min each on 4 vCPUs (AMD EPYC).", "Together these used 403 vCPU-hours."]}}